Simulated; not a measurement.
{"formula": "PbS", "space_group": "P6_3mc", "property": "lattice thermal conductivity", "of": {"temperature_K": 600}, "method": {"name": "the phonons' Boltzmann equation with three-phonon, four-phonon and isotope scattering, and wave-like tunnelling between branches, on forces from r²SCAN+rVV10", "program": "The DFT code, phono3py 4.13 and FourPhonon 1.3, with our own scripts for the force constants", "known_error": "In our tests near 300 K, some in PBEsol, crystals that were too anharmonic for this method or had imaginary modes came out at 0.3 to 4 times the measured value."}, "notes": ["Wavevectors q are in the reciprocal axes of the conventional cell.", "The vibrations are calculated without spin–orbit coupling, which can shift them with such heavy atoms.", "The remaining notes are on the crystal's structure and ground state.", "The ground state's two gaps alone don't show whether spin–orbit coupling has inverted the bands.", "Without spin–orbit coupling, the gap in r²SCAN+rVV10 of a compound of Pb, Bi or Po can be far wider than the real one, as it is in PbTe and Bi₂Te₃.", "With spin–orbit coupling a gap in r²SCAN+rVV10 is usually too narrow, unless the bands are inverted, so it needn't be nearer the real one than the gap without."], "caution": "Some of these results are doubtful; see the notes after them.", "structure": {"cell": {"a": 4.085, "c": 7.473}, "sites": [["Pb", "2a", 0, 0, 0], ["S", "2b", "1/3", "2/3", 0.2136]], "relaxed_in": "r²SCAN+rVV10", "starting_structure": "a calculated one from the Open Quantum Materials Database"}, "values": {"conductivity_W_per_m_K": null}, "ground_state": {"method": "r²SCAN+rVV10", "program": "dft", "energy_above_hull_meV_per_atom": 65, "magnetic_order": "none"}, "notes_on_the_results": {"notes": ["The conductivity isn't settled, since in displacements as large as thermal motion's at 600 K the cubic forces are 33.8% of the harmonic ones, and we trust force constants of the lattice at rest only up to 30%. The fitted force constants give no imaginary phonon.", "Its phonons' widths are on average 16.9% of their frequencies, counting none as over 100%, where we trust this perturbation theory only up to 8%. The solution itself came to 0.89 W/(m K), as a mean over directions. That and the figures below may be far off, and count as no values. In our tests, crystals that were too anharmonic mostly came out at 0.4 to 0.9 times their measured conductivities, but CuI at 4 times. The force constants were fitted to the forces in 108 randomly displaced supercells, with Born charges found by perturbation theory with r²SCAN.", "By direction, the solution came to 0.80 W/(m K) in the plane of a and b, and 1.06 along c.", "The heat capacity is 1.52 MJ/(m³ K). In displacements as large as classical thermal motion's, the cubic forces are 34% of the harmonic ones. The strongest bonds set that figure, which says little of a loosely held atom. Over all the modes, most of which carry little heat, the phonons' widths are on average 16.9% of their frequencies. Four-phonon collisions make 26% of the scattering of those that carry the heat.", "Half of the heat is carried by phonons below 46 cm⁻¹, and nine tenths below 154, in a spectrum that reaches 249. Half is carried by free paths of over 1.8 nm, in modes that hold 8.2% of the heat capacity. Half is carried by phonons that are faster than 1.5 km/s, and half by those that live longer than 1.5 ps. These medians follow whichever modes still carry the heat, so more scattering can raise them.", "By frequency, in steps of 20 cm⁻¹ from zero, the shares of the heat are 18, 23, 26, 7, 3, 3, 6, 5, 3 and 2%, with 3% above 200. By branch, counted from the lowest at each wavevector, the first 6 carry 21, 17, 15, 7, 13 and 5%, and the other 6 together 22%.", "These are the 8 modes with the largest shares of the heat on this mesh of 3,971 wavevectors, each with its number of equivalent wavevectors, its frequency, speed and lifetime, and their joint share: branch 1 at q = (1/19, 0, 0), ×6, 7 cm⁻¹, 1.4 km/s, 92 ps, 3.4%; branch 3 at q = (1/19, 0, 0), ×6, 15 cm⁻¹, 3.0 km/s, 20 ps, 3.2%; branch 2 at q = (1/19, 0, 1/11), ×12, 11 cm⁻¹, 1.6 km/s, 21 ps, 1.6%; branch 3 at q = (1/19, 0, 1/11), ×12, 23 cm⁻¹, 3.5 km/s, 4.0 ps, 1.4%; branch 1 at q = (1/19, 0, 1/11), ×12, 10 cm⁻¹, 1.5 km/s, 20 ps, 1.4%; branch 3 at q = (0, 0, 1/11), ×2, 16 cm⁻¹, 3.8 km/s, 12 ps, 0.9%; branch 5 at q = (2/19, 1/19, 1/11), ×24, 41 cm⁻¹, 2.5 km/s, 2.8 ps, 0.8%; branch 2 at q = (1/19, 0, 0), ×6, 9 cm⁻¹, 1.8 km/s, 14 ps, 0.8%. The modes nearest Γ also stand for the longer waves that the mesh misses, so their shares, and those of the lowest frequencies, depend on the mesh. The four-phonon rates are sampled at random, so the lifetime and share of a mode that is scattered mostly that way can be far off.", "It would be 26% higher without four-phonon scattering, the same with one isotope of each element, and the same by relaxation times, which treat every collision as resisting the flow. Tunnelling between modes gives 32% of it, or 0.28 W/(m K), which is left out of the shares of the heat above. Our own correction for the longest sound waves, which phono3py's mesh samples poorly, gives 4% of the conductivity. In grains of 100 nm, whose walls scatter every phonon, it is 0.84 W/(m K), or 94% as much. That includes 0.28 W/(m K) of tunnelling, which was calculated again with the walls' scattering added to the modes' widths. Of the heat in those grains, tunnelling aside, half is carried below 48 cm⁻¹ and nine tenths below 158, and the lowest three branches carry 49%. With tunnelling, the conductivity within such a grain is 0.75 W/(m K) along a, 0.75 along b and 1.02 along c. Tunnelling isn't calculated again for the mean values without four-phonon scattering and with one isotope of each element, but is held at 0.28 W/(m K).", "By the fitted force constants, the lowest optical mode at Γ is 32 cm⁻¹, moving the atoms mostly perpendicular to c, with 98% of its kinetic energy on Pb; and the lowest mode of the waves that double the cell, at M, is 16 cm⁻¹, moving the atoms mostly along c, with 73% of its kinetic energy on Pb and 27% on S. Under 40 cm⁻¹ the fit can be off by tens of cm⁻¹, and can hide a weak instability. A mode can be low because its atoms are heavy, so these shares needn't show which atom is held most loosely.", "At 600 K its phonons are strongly damped. Heat then also shifts their frequencies, which is left out, and can change the value by a third or more.", "A separate calculation of its harmonic spectrum, by frozen waves, found no imaginary mode at its own wavevectors.", "The remaining notes are on the crystal's structure and ground state.", "The crystal lies 65 meV per atom above another structure of this formula, a measured one (COD 9013402) in space group Fm-3m."]}, "run_times": {"this_property": ["Drawing of randomly displaced supercells: 1 s on 4 vCPUs (AMD EPYC).", "r²SCAN+rVV10 single point, 54 runs: from 5 s (24 atoms, 18 k-points) to 32 s (32 atoms, 24 k-points) on 16 vCPUs, summing to 10 min.", "r²SCAN+rVV10 single point, 58 runs: from 9 s (16 atoms, 2×2×2 k-mesh) to 31 s (20 atoms, 12 k-points) on 4 vCPUs (Intel Xeon), summing to 19 min.", "r²SCAN DFPT permittivity and Born charges with their ground state (4 atoms, 320 k-points, 800-point k-mesh for the density and further k-points of its own for the field's response): 60 s on 4 vCPUs (Intel Xeon).", "phono3py and FourPhonon, phonon Boltzmann transport with three-phonon scattering and randomly sampled four-phonon processes, after a fit of force constants to given forces (4 atoms, 3,971 three-phonon q-points): 5.3 min on 16 vCPUs (Intel Xeon).", "Together these used 5.5 vCPU-hours."]}}